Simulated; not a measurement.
{"formula": "Cs2Ag2SrBr6", "space_group": "C2/m", "property": "electric field gradients and quadrupole couplings", "method": {"name": "r²SCAN+rVV10", "program": "dft", "known_error": "In our tests on 74 crystals, 83 quadrupole couplings of various elements lay typically 10% from the measured ones, and within 25% four times in five, though small ones can be far off."}, "notes": ["The gradients are for atoms at rest. Vzz is the tensor's principal value of largest size. A coupling is the size of eQVzz/h, for the isotope's tabulated quadrupole moment Q (Stone, IAEA, INDC(NDS)-0833, 2021). A site's number counts its element's sites in the structure's order.", "The remaining notes are on the crystal's structure and ground state.", "r²SCAN+rVV10 puts Cu's and Ag's filled d levels too high, so such a compound's gap is typically 1 to 2 eV too narrow, and can close."], "values": {"sites": {"Cs": {"Vzz_1e21_V_per_m2": -1.14, "asymmetry": 0.07, "isotope": "133Cs", "quadrupole_coupling_size_MHz": 0.095, "highest_NQR_line_MHz": 0.02}, "Ag": {"Vzz_1e21_V_per_m2": 12.5, "asymmetry": 0.48}, "Sr": {"Vzz_1e21_V_per_m2": 3.14, "asymmetry": 0.74, "isotope": "87Sr", "quadrupole_coupling_size_MHz": 23.2, "highest_NQR_line_MHz": 3.69}, "Br1": {"Vzz_1e21_V_per_m2": 18.7, "asymmetry": 0.02, "Vzz_axis": "towards a neighbouring Ag", "isotope": "79Br", "quadrupole_coupling_size_MHz": 140, "highest_NQR_line_MHz": 70.0}, "Br2": {"Vzz_1e21_V_per_m2": 13.9, "asymmetry": 0.6, "Vzz_axis": "towards a neighbouring Ag", "isotope": "79Br", "quadrupole_coupling_size_MHz": 104, "highest_NQR_line_MHz": 54.8}}}, "structure": {"cell": {"a": 14.897, "b": 7.906, "c": 7.883, "beta": 119.3}, "sites": [["Cs", "4i", 0.243, 0, 0.7044], ["Ag", "4i", 0.4258, 0, 0.302], ["Sr", "2a", 0, 0, 0], ["Br", "4i", 0.2294, 0, 0.1523], ["Br", "8j", 0.0513, 0.2559, 0.315]], "relaxed_in": "r²SCAN+rVV10", "starting_structure": "a calculated one from the Alexandria database"}, "ground_state": {"method": "r²SCAN+rVV10", "program": "dft", "energy_above_hull_meV_per_atom": 65, "magnetic_order": "none"}, "notes_on_the_results": {"notes": ["By Löwdin's projections, Br1's p orbital along the axis of Vzz holds 1.75 electrons, and the two across it 1.87 each on average; Br2's p orbital along the axis of Vzz holds 1.77 electrons, and the two across it 1.86 each on average. These counts move charge from anions to cations, so they compare only between sites with like neighbours, and to about 0.03 electron. In our tests an imbalance of under 0.2 electron followed the gradient poorly."]}, "run_times": {"this_property": ["r²SCAN+rVV10 single point with electric field gradients (11 atoms, 120 k-points): 13 s on 16 vCPUs (Intel Xeon).", "r²SCAN+rVV10 single point (11 atoms, 120 k-points): 20 s on 16 vCPUs (Intel Xeon).", "Together these used 8.8 vCPU-minutes."]}}